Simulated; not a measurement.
{"formula": "Y2HfIr2In3", "space_group": "Amm2", "property": "plasma frequency and Fermi velocity", "method": {"name": "r²SCAN", "program": "The DFT code and BoltzTraP2 26.3.1", "known_error": "In our tests on 28 metals, its plasma frequencies missed the measured ones by 13% in the median and were mostly too high, most of all in the magnets Fe and FeSn, at 1.7 and 2.6 times the measured."}, "notes": ["BoltzTraP2 interpolated the bands from 3706 irreducible k-points. The sums over the Fermi surface are at 300 K, without spin–orbit coupling. The plasma frequency is Drude's, unscreened. All electrons are taken to have one mean free path λ, which isn't calculated. Correlations that make electrons heavier are left out."], "structure": {"cell": {"a": 3.491, "b": 13.123, "c": 7.633}, "sites": [["Y", "4d", 0, 0.2103, 0], ["Hf", "2a", 0, 0, 0.3579], ["Ir", "4e", 0.5, 0.1537, 0.2952], ["In", "2b", 0.5, 0, 0.0207], ["In", "4e", 0.5, 0.1139, 0.6686]], "relaxed_in": "r²SCAN", "starting_structure": "a calculated one from the Open Quantum Materials Database"}, "values": {"plasma_frequency_eV": 3.56, "rms_fermi_velocity_1e5_m_per_s": 4.72, "resistivity_times_mean_free_path_1e-16_ohm_m2": 20.1, "lowest_plasma_frequency_eV": 2.73, "highest_plasma_frequency_eV": 4.71, "resistivity_times_mean_free_path_along_best_axis_1e-16_ohm_m2": 12.9, "resistivity_times_mean_free_path_along_worst_axis_1e-16_ohm_m2": 30.1}, "ground_state": {"method": "r²SCAN", "program": "dft", "energy_above_hull_meV_per_atom": 98, "magnetic_order": "none"}, "notes_on_the_results": {"notes": ["The plasma frequency is 4.71 eV along a, 2.90 along c and 2.73 along b, with a root mean square of 3.56. On their own k-mesh, these sums have 0.48 states per eV and atom at the Fermi level.", "The resistivity times λ is 12.9 × 10⁻¹⁶ Ω m² along a, 26.0 along c and 30.1 along b, with a harmonic mean of 20.1."]}, "run_times": {"this_property": ["r²SCAN single point with band energies (8 atoms, 240 k-points, bands at 80 k-points): 32 s on 4 vCPUs (AMD EPYC).", "r²SCAN single point with band energies, 9 runs (8 atoms, 240 k-points): from 13 s (bands at 210 k-points) to 68 s (bands at 1,853 k-points) on 16 vCPUs, summing to 5.5 min.", "BoltzTraP2, band interpolation and Boltzmann transport, 4 runs (8 atoms, 6 bands): from 4 s (80 irreducible k-points) to 15 s (1,392 irreducible k-points) on 4 vCPUs (AMD EPYC), summing to 30 s.", "BoltzTraP2, band interpolation and Boltzmann transport (8 atoms, 6 bands, 3,706 irreducible k-points): 57 s on 32 vCPUs (AMD EPYC).", "Together these used 2.0 vCPU-hours."]}}